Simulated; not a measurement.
{"formula": "CdSe", "space_group": "P6_3mc", "property": "the optical frequencies, with the atoms that move in each", "method": {"name": "lattice dynamics at Γ, starting from the crystal as relaxed in BEEF-vdW", "program": "VASP 6.6.1", "run_in": "BEEF-vdW", "as_run": ["VASP calculated the vibrations at Γ from displacements in BEEF-vdW, for the relaxed crystal."], "in_general": "The harmonic frequencies at the zone centre of the primitive cell are calculated in the ground state's own method and magnetic order, for a metal or an insulator. They leave out the longitudinal shift, anharmonicity and the rest of the zone, so they can't show that a crystal is stable. Against 15 or more crystals' measurements, r²SCAN's and HSE06's highest frequency was typically 2 or 3% off, more if soft. Our DFT code gives the force constants, or VASP the forces on displaced atoms, from which our own scripts take them. The scripts impose the crystal's symmetry and the acoustic sum rule, and find the modes."}, "notes": ["VASP calculated the vibrations at Γ from displacements in BEEF-vdW, for the relaxed crystal."], "values": {"lowest_optical_vibration_at_Γ_in_cm⁻¹": 33, "highest_vibration_at_Γ_without_the_longitudinal_shift_in_cm⁻¹": 170}, "structure": {"cell": {"a": 4.418, "c": 7.222}, "sites": [["Cd", "2b", "1/3", "2/3", 0], ["Se", "2b", "1/3", "2/3", 0.3752]], "relaxed_in": "BEEF-vdW", "starting_structure": "a measured one from the Crystallography Open Database"}, "notes_on_the_results": {"notes": ["Optical vibrations at Γ in cm⁻¹, each with the element that has the largest share of its kinetic energy: 33 (×2, 66% Cd), 116 (87% Cd), 149 (59% Se), 153 (×2, 59% Se), 155 (×2, 66% Se), 170 (87% Se). In a polar crystal these are the transverse frequencies.", "Each element's frequency in cm⁻¹, if one of its atoms moved in every primitive cell, all in step, with the other atoms held, as a root mean square over sites and directions: Cd 101 and Se 129. The root mean square of all the frequencies at Γ, with the three acoustic ones as zero, is 116 cm⁻¹."]}, "run_times": {"this_calculation": ["VASP, BEEF-vdW forces in one displaced cell for Γ phonons, 8 runs (4 atoms): from 68 s (405 k-points) to 5.5 min (1,568 k-points) on 16 vCPUs, summing to 21 min."]}}